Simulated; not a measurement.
{"formula": "MgZr3Fe8", "space_group": "R3m", "property": "relaxed structure and formation energy", "method": {"name": "r²SCAN", "program": "dft", "known_error": "On magnetic metals in our tests, it missed measured formation enthalpies by 0.08 eV per atom and volumes by 2% on average. Its competing phases and elements may have used any of our builds. Put on one zero, their energies agreed within 0.13 meV per atom in nine of ten, but about one magnetic run in fifty ended in another state."}, "notes": ["A learned potential took the relaxation's first steps, and DFT finished it. No distortion of lower symmetry was looked for, except any that an order of spins or orbitals brings, so the crystal may be unstable against one.", "The hull is built from a list of measured and predicted phases of these elements, in the same method. Most of those were relaxed by a learned potential and then loosely by DFT, which in a few left the potential's cell as it was.", "In our tests the cohesive energies of 22 transition metals missed by 0.4 eV per atom on average, and a compound carries its elements' errors in proportion.", "The states at the Fermi level are averaged over about 0.1 eV.", "A label such as Zr1 counts that element's sites, in the structure's order.", "The formation energy is relative to hcp Mg, ω-Zr (lower in r²SCAN than its usual form) and ferromagnetic bcc Fe.", "Our list of phases has no other structure of this formula, so none was compared.", "r²SCAN puts the magnetic metals Cr, Fe and Co too low in energy beside many of their compounds, so one that has been made can seem unstable, most of all where that element is among its competing phases. In our tests, the formation energies of CoSb, Co₂P, Zr₂Co, HfCo₂, FeGe, FeSi and Cr₃Si lay about 0.1 to 0.2 eV per atom above measured ones, but those of Pt's alloys with Cr or Fe (CrPt₃, FePt, FePt₃ and Fe₃Pt) lay about as far below.", "r²SCAN can give a metal moments that are too large, or that the real one lacks, and can choose the wrong order."], "values": {"formation_energy_eV_per_atom": -0.127, "energy_above_hull_meV_per_atom": 27, "cohesive_energy_eV_per_atom": 4.8, "band_gap_eV": 0.0, "states_at_fermi_level_per_eV_per_atom": 0.49, "unenhanced_sommerfeld_coefficient_mJ_per_K2_per_mol_of_atoms": 1.16, "density_g_per_cm3": 7.06, "volume_Å3_per_atom": 14.59, "magnetic_order": "ferrimagnetic", "kind_of_order_is_decided_in_this_method": true, "net_moment_μB_per_formula_unit": 14.36, "dimensions_of_bonding": 3, "is_polar": true, "nearest_neighbours_Å": {"Fe–Fe": 2.48, "Zr–Fe": 2.89, "Mg–Fe": 2.9}, "neighbours": {"Mg": "12 Fe (3 at 2.90, 3 at 2.92 and 6 at 2.93 Å) and 4 Zr (1 at 3.01 and 3 at 3.03 Å)", "Zr1": "12 Fe (6 at 2.89, 3 at 2.93 and 3 at 2.98 Å), 1 Mg at 3.01 Å and 3 Zr at 3.07 Å", "Zr2": "12 Fe (6 at 2.92 and 6 at 2.93 Å) and 4 Zr (3 at 3.07 and 1 at 3.10 Å)", "Zr3": "12 Fe (3 at 2.89, 3 at 2.92 and 6 at 2.94 Å), 3 Mg at 3.03 Å and 1 Zr at 3.10 Å", "Fe1": "6 Fe (3 at 2.48 and 3 at 2.49 Å), 3 Zr at 2.92 Å and 3 Mg at 2.92 Å [icosahedron]", "Fe2": "6 Fe (3 at 2.49 and 3 at 2.50 Å) and 6 Zr (3 at 2.92 and 3 at 2.93 Å) [icosahedron]", "Fe3": "6 Fe (3 at 2.48, 1 at 2.50 and 2 at 2.51 Å), 4 Zr (3 at 2.89 and 1 at 2.92 Å) and 2 Mg at 2.93 Å [icosahedron]", "Fe4": "6 Fe at 2.49 Å, 1 Mg at 2.90 Å and 5 Zr (2 at 2.93, 2 at 2.94 and 1 at 2.98 Å) [icosahedron]"}, "lowest_mixture_of_other_formulas": [{"formula": "ZrFe2", "space_group": "Fd-3m", "share_of_atoms": 0.583, "formation_energy_eV_per_atom": -0.199, "structure_is_from": "the Materials Project"}, {"formula": "ZrFe5", "space_group": "F-43m", "share_of_atoms": 0.333, "formation_energy_eV_per_atom": -0.113, "structure_is_by_analogy": true}, {"formula": "Mg", "share_of_atoms": 0.083}], "energy_above_that_mixture_meV_per_atom": 27}, "structure": {"cell": {"a": 4.983, "c": 24.427}, "sites": [["Mg", "3a", 0, 0, 0], ["Zr", "3a", 0, 0, 0.123], ["Zr", "3a", 0, 0, 0.5007], ["Zr", "3a", 0, 0, 0.6276], ["Fe", "3a", 0, 0, 0.3135], ["Fe", "3a", 0, 0, 0.8134], ["Fe", "9b", 0.1657, 0.8343, 0.3966], ["Fe", "9b", 0.1667, 0.8333, 0.8967]], "relaxed_in": "r²SCAN", "before_relaxation": {"source": "a calculated one from the Alexandria database", "space_group": "R3m", "cell": {"a": 4.942, "c": 24.192}, "sites": [["Mg", "3a", 0, 0, 0], ["Zr", "3a", 0, 0, 0.1228], ["Zr", "3a", 0, 0, 0.5016], ["Zr", "3a", 0, 0, 0.6285], ["Fe", "3a", 0, 0, 0.3138], ["Fe", "3a", 0, 0, 0.8134], ["Fe", "9b", 0.1659, 0.8341, 0.3966], ["Fe", "9b", 0.1663, 0.8337, 0.8971]]}}, "notes_on_the_results": {"notes": ["The relaxed crystal is itself among the listed phases, one from Alexandria."]}, "run_times": {"relaxation_and_ground_state": ["The learned potential PET-OMat, first guess at the structure, which DFT may not use (12 atoms): 20 s on 4 vCPUs (AMD EPYC).", "r²SCAN single point, 2 runs (12 atoms, spin-polarised): 36 s (64 k-points) and 65 s (256 k-points, light settings) on 4 vCPUs (AMD EPYC).", "r²SCAN relaxation, 4 runs (spin-polarised): from 17 s to 61 s (both of those: 12 atoms, 256 k-points, 6 steps) on 16 vCPUs (AMD EPYC), summing to 2.5 min.", "r²SCAN single point, 9 runs (12 atoms, 256 k-points, light settings): from 13 s to 1.8 min (spin-polarised) on 4 vCPUs (AMD EPYC), summing to 5.8 min.", "r²SCAN single point, 15 runs (spin-polarised): from 14 s (24 atoms, 128 k-points, light settings) to 33 s (24 atoms, 256 k-points) on 16 vCPUs (AMD EPYC), summing to 5.9 min.", "r²SCAN single point with band energies (12 atoms, 512 k-points, bands at 150 k-points, spin-polarised): 35 s on 16 vCPUs (AMD EPYC).", "Together these used 2.9 vCPU-hours."]}}